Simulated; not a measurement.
{"formula": "Ba3Pd4Ga4", "space_group": "I-43m", "property": "orbital make-up of the electronic states", "method": {"name": "r²SCAN, with Löwdin's projections of the states", "program": "our DFT code", "known_error": "In our tests on 61 crystals, our DFT code and VASP agreed within 0.05 eV on a centre and 1 point on a share nine times in ten, but another choice of orbitals often changes a share by 10 to 60% of itself, and typically moves a centre by 0.1 eV, or by 0.3 for an early metal's d and 0.7 for a metal's p."}, "notes": ["Our DFT code projects the states on free atoms' orbitals, made orthogonal by Löwdin's method, and our own script averages over energy, so counts and shares are approximate.", "A shell's centre is the mean energy of the middle 80% of its filled states, over all its element's atoms, and its marks are the means around their 10% and 90% points. Its count includes its share of the bonds, so a formally empty shell has one too.", "Energies are from the Fermi level, and states are counted down to −12 eV, or −17 for Ba 5p, Ga 4s and Ga 4p. A shell may have gaps between its marks, so its centre is a mean and needn't be a level. Weight in a distant band can pull a mark far out, and the centre too.", "Densities of states are of both spins, and are converged to about 5%, except beside narrow peaks and in dips. Those at the Fermi level are averaged over about 0.1 eV, so beside a steep edge they take in its tail.", "The rest of the states lies in shells that aren't named, such as most elements' outer s, or in no orbital, as between the atoms. Most metals' empty p shells aren't projected on, so their neighbours' counts and shares take in part of that weight.", "The empty d shell of Ba is projected on for the shares, and not for the counts.", "The d shell of Ba is wide enough to take in part of the neighbours' states, so its weight at the Fermi level can be too high.", "These states are calculated without spin–orbit coupling, which would split Ba 5p."], "structure": {"cell": {"a": 8.038}, "sites": [["Ba", "6b", 0, 0.5, 0.5], ["Pd", "8c", 0.1308, 0.1308, 0.1308], ["Ga", "8c", 0.3116, 0.3116, 0.3116]], "relaxed_in": "r²SCAN", "starting_structure": "a calculated one from the Alexandria database"}, "values": {"filled_shells": {"Ba 5p": {"electrons_per_atom": 5.9, "centre_eV": -13.88, "lower_mark_eV": -14.2, "upper_mark_eV": -13.0}, "Pd 4d": {"electrons_per_atom": 9.3, "centre_eV": -3.24, "lower_mark_eV": -4.5, "upper_mark_eV": -2.2}, "Ga 4s": {"electrons_per_atom": 1.5, "centre_eV": -6.17, "lower_mark_eV": -7.4, "upper_mark_eV": -1.8}, "Ga 4p": {"electrons_per_atom": 2.4, "centre_eV": -2.18, "lower_mark_eV": -6.1, "upper_mark_eV": -0.3}}, "states_at_the_fermi_level_per_eV_per_atom": 0.57, "mean_states_per_eV_per_atom_in_ranges_from_the_fermi_level": {"−1.5 to 0 eV": 0.47, "−0.3 to 0 eV": 0.53, "0 to 0.3 eV": 0.56, "0 to 1.5 eV": 0.48}, "shares_at_the_fermi_level_percent": {"Ga 4p": 49, "Ba 5d": 27, "Pd 4d": 12, "Ga 4s": 4, "the rest": 9}, "states_at_the_fermi_level_per_eV_per_atom_of_its_element": {"Ba 5d": 0.57, "Pd 4d": 0.18, "Ga 4s": 0.056, "Ga 4p": 0.77}}, "ground_state": {"method": "r²SCAN", "program": "our DFT code", "energy_above_hull_meV_per_atom": 60, "magnetic_order": "none"}, "notes_on_the_results": {"notes": ["Within 1.5 eV of the Fermi level the density of states, per eV and atom and averaged over about 0.1 eV, is highest (0.90) at +0.60 eV. It stays above half of that from −0.38 to +0.93 eV. Within 1.5 eV of the Fermi level it is lowest (0.073) at the lower end of that range."]}, "run_times": {"this_property": ["Our DFT code, r²SCAN single point with density of states, 2 runs (11 atoms, 6×6×6 k-mesh, 12×12×12 k-mesh for the density of states): 26 to 30 s each on 16 vCPUs (AMD EPYC).", "Of these, the runs added for the analysis of the shells (methods run: r²SCAN) used 8.0 vCPU-minutes.", "Of these, the runs added for the analysis of the Fermi level (methods run: r²SCAN) used 6.9 vCPU-minutes.", "A calculation may also rest on runs that weren't added for it."]}}